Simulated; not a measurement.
{"material": "I-4 Ni₃P(100) on P-3m1 PtSe₂(0001)", "family": "joints between two conductors", "design": {"substrate": "PtSe2", "film": "Ni3P", "fit": 1}, "method": "One abrupt interface between two stoichiometric slabs in vacuum, at 0 K, with the film strained to the substrate. Indices are on the axes of each space group's standard setting. Each crystal was relaxed beforehand in r²SCAN+rVV10 in VASP. The learned potential PET-MAD ranked its faces and endings, and with D3 chose the arrangement, and but for magnetic metals and some other magnets set the film's thinning and inner displacements and each slab's far face, which DFT holds as they are. r²SCAN+rVV10 in our DFT code (PAW, 480 eV, dipole correction) relaxed up to 6 Å on each side of the interface, and the same atoms of each slab alone, for up to three pairs of endings. The values are those of the pair with the highest work of separation less the cost of its two cuts, which is the potential's less what the bare slabs gain in DFT.", "check_against_measurements": {"summary": "The works were compared with published values for 30 pairs. The 6 pairs of solid elements, whose values rest on estimated surface energies, were 0.27 J/m² off (root mean square), but the 24 of a metal on a carbide, nitride or boride, mostly measured as liquid drops and then raised by 28% (the median by which the solid metals' calculated surface energies exceed their liquids' measured surface tensions), were 1.3 J/m² too high on average, and their differences hardly beat predicting none (1.15 against 1.26 J/m²). The work functions of 41 faces, nearly all of elements, were 0.31 eV off, and 0.11 eV too low on average. Works between other compounds, and the distance, are unchecked. About a fifth of the library was added after this comparison: most of its magnets, ordered alloys and semimetals, every crystal of over 24 atoms, and those with Pr, Nd or a noble gas.", "properties": {"work of separation": {"bar": "missed, with an error in a change of 1.18 J/m², against a bar of 0.45 and 1.44 for predicting no change", "least_change_taken_as_resolved": "1.45 J/m²"}, "contact potential": {"bar": "missed, with an error in a change of 0.41 eV, against a bar of 0.30 and 0.82 for predicting no change", "least_change_taken_as_resolved": "0.45 eV"}}}, "warnings": ["Nothing tests how far the two crystals would react in time, or whether this interface could be grown. Other faces, endings or oxygen contents can give very different values."], "caution": "Some of these results are doubtful; see the notes after them.", "substrate": {"formula": "PtSe2", "space_group": "P-3m1", "lattice_lengths_A": [3.73, 3.73, 5.346], "face": "(0001)", "cells_in_the_ending": 1, "outer_planes_before_relaxing": "Se, Pt at 1.3 Å, Se at 2.6 Å", "on_the_relaxed_bare_face": "each element's outermost atom lies at a depth of 0.0 Å for Se and 1.3 Å for Pt", "bare_work_function_eV": 4.94}, "film": {"formula": "Ni3P", "space_group": "I-4", "lattice_lengths_A": [8.844, 8.844, 4.317], "face": "(100)", "cells_in_the_ending": 1, "outer_planes_before_relaxing": "Ni₂, NiP at 0.7 Å, NiP at 1.3 Å, Ni₂ at 1.9 Å (the cut goes through a plane of Ni₃, and leaves it partly filled, with Ni₂)", "on_the_relaxed_bare_face": "each element's outermost atom lies at a depth of 0.0 Å for Ni and 0.3 Å for P", "note": "The lattice lengths are the unstrained crystal's, and the bare levels the strained film's.", "bare_work_function_eV": 4.76}, "fit": "3 cells of Ni₃P(100) on 10 of PtSe₂(0001), with [01-1] along [5-4-10], in 120.5 Å² and 234 atoms; the film is strained by +4.9% and +0.3% in the plane and −2.9% along its normal", "values": {"work_of_separation_J_per_m2": 1.3, "shortest_distance_across_A": 2.2, "contact_potential_eV": -0.18}, "standard_errors": {"work_of_separation_J_per_m2": 0.04, "contact_potential_eV": 0.18, "shortest_distance_across_A": 0.02}, "definitions": {"work_of_separation_J_per_m2": "The energy to part the interface into two relaxed slabs, with the film still strained.", "shortest_distance_across_A": "The shortest distance between an atom of the substrate and one of the film.", "contact_potential_eV": "The film's work function less the substrate's, on the bare faces that join.", "standard_errors": "Rough allowances for tied endings, a field in a slab, charge in r²SCAN's bands or a semimetal's gap on the k-mesh. They aren't statistical, and leave out the method's own error."}, "search": ["the learned potential PET-MAD, with D3's dispersion, relaxed 48 placings of 3 pairs of endings, and has a work of separation of 1.39 J/m² for this one", "PtSe₂ ends, before relaxing and in one cell of its face, in Se, Pt at 1.3 Å, Se at 2.6 Å", "Ni₃P ends, before relaxing and in one cell of its face, in Ni₂, NiP at 0.7 Å, NiP at 1.3 Å, Ni₂ at 1.9 Å (the cut goes through a plane of Ni₃, and leaves it partly filled, with Ni₂)"], "other_endings": ["in the same DFT with Ni₃P ending in NiP, Ni at 0.4 Å, Ni₂ at 0.8 Å, Ni at 1.2 Å, which ranks 0.02 J/m² behind: contact potential −0.13 eV and work of separation 1.22 J/m², with a bare work function of 4.81 eV for Ni₃P and Ni–Se nearest across (its joined cell's furthest atom, of Ni, moved 0.70 Å)", "in the same DFT with Ni₃P ending in Ni, NiP at 0.4 Å, Ni at 0.7 Å, NiP at 1.3 Å (the cut goes through a plane of Ni₂, and leaves it partly filled, with Ni), which ranks 0.06 J/m² behind: contact potential −0.17 eV and work of separation 1.24 J/m², with a bare work function of 4.78 eV for Ni₃P and Ni–Se nearest across (its joined cell's furthest atom, of Ni, moved 0.37 Å)", "another pair of endings ties with the first, in this ranking or in the potential's alone, so its values could have come first"], "bonding": "shortest distance across 2.20 Å (Ni–Se, the film's atom first); contacts within 1.17 times their covalent radii and 0.7 Å of both atoms' shortest: Ni–Se 10.0 per nm² at 2.20–2.64 Å", "structure": {"cell_A": [[-1.865, 9.692, 0.0], [-11.191, -6.461, 0.0], [0.0, 0.0, 40.32]], "symbols": "Se Pt Se Se Pt Se Se Pt Se Se Pt Se Se Pt Se Se Pt Se Se Pt Se Se Pt Se Se Pt Se Se Pt Se Se Pt Se Se Pt Se Se Pt Se Se Pt Se Se Pt Se Se Pt Se Se Pt Se Se Pt Se Se Pt Se Se Pt Se Se Pt Se Se Pt Se Se Pt Se Se Pt Se Se Pt Se Se Pt Se Se Pt Se Se Pt Se Se Pt Se Se Pt Se Ni Ni P Ni Ni P Ni Ni Ni Ni P Ni Ni P Ni Ni Ni Ni P Ni Ni P Ni Ni Ni Ni P Ni Ni P Ni Ni Ni Ni P Ni Ni P Ni Ni Ni Ni P Ni Ni P Ni Ni Ni Ni P Ni Ni P Ni Ni Ni Ni P Ni Ni P Ni Ni Ni Ni P Ni Ni P Ni Ni Ni Ni P Ni Ni P Ni Ni Ni Ni P Ni Ni P Ni Ni Ni Ni P Ni Ni P Ni Ni Ni Ni P Ni Ni P Ni Ni Ni Ni P Ni Ni P Ni Ni Ni Ni P Ni Ni P Ni Ni Ni Ni P Ni Ni P Ni Ni Ni Ni P Ni Ni P Ni Ni Ni Ni P Ni Ni P Ni Ni", "substrate_atoms": 90, "positions_from_the_learned_potential_A": [[-7.46, -2.15, 6.65], [-9.32, -3.23, 7.95], [-9.32, -1.08, 9.24], [-7.46, -2.15, 11.94], [-9.33, -3.23, 13.24], [-9.33, -1.08, 14.54], [-7.46, -2.18, 17.31], [-9.27, -3.2, 18.73], [-9.34, -0.82, 19.85], [-9.32, 1.08, 6.65], [-11.19, -0.0, 7.95], [-11.19, 2.15, 9.24], [-9.33, 1.08, 11.94], [-11.19, -0.0, 13.24], [-11.19, 2.15, 14.54], [-9.4, 1.11, 17.13], [-11.22, -0.03, 18.46], [-11.23, 2.2, 19.67], [-5.59, 7.54, 6.65], [-7.46, 6.46, 7.95], [-5.59, -1.08, 9.24], [-3.73, -2.15, 11.94], [-7.46, 6.46, 13.24], [-5.6, -1.08, 14.54], [-5.6, 7.45, 17.22], [-5.58, -3.22, 18.63], [-5.62, -0.98, 19.77], [-5.59, 1.08, 6.65], [-7.46, -0.0, 7.95], [-7.46, 2.15, 9.24], [-5.6, 1.08, 11.94], [-7.46, -0.0, 13.24], [-7.46, 2.15, 14.54], [-5.59, 1.07, 17.11], [-7.49, 0.06, 18.43], [-7.52, 2.23, 19.61], [-7.46, 4.31, 6.65], [-9.32, 3.23, 7.95], [-9.32, 5.38, 9.24], [-7.46, 4.31, 11.94], [-9.33, 3.23, 13.24], [-9.33, 5.38, 14.54], [-7.47, 4.4, 17.21], [-9.37, 3.32, 18.44], [-9.23, 5.41, 20.11], [-1.86, 1.08, 6.65], [-3.72, -0.0, 7.95], [-3.73, 2.15, 9.24], [-1.87, 1.08, 11.94], [-3.73, -0.0, 13.24], [-3.73, 2.15, 14.54], [-1.86, 1.04, 17.12], [-3.73, -0.04, 18.42], [-3.7, 2.11, 19.65], [-3.72, 4.31, 6.65], [-5.59, 3.23, 7.95], [-5.59, 5.38, 9.24], [-3.73, 4.31, 11.94], [-5.6, 3.23, 13.24], [-5.6, 5.38, 14.54], [-3.69, 4.24, 17.15], [-5.59, 3.23, 18.44], [-5.6, 5.31, 19.88], [-11.19, 4.31, 6.65], [-13.05, 3.23, 7.95], [-11.19, -4.31, 9.24], [-9.33, -5.38, 11.94], [0.0, 0.0, 13.24], [-11.19, -4.31, 14.54], [-9.37, -5.24, 17.25], [-1.88, 9.67, 18.41], [-11.07, -4.32, 20.03], [-11.19, -2.15, 6.65], [-1.86, 3.23, 7.95], [-1.86, 5.38, 9.24], [-11.19, -2.15, 11.94], [-1.87, 3.23, 13.24], [-1.87, 5.38, 14.54], [-11.09, -2.23, 17.27], [-1.79, 3.15, 18.47], [-1.83, 5.21, 19.82], [-1.86, 7.54, 6.65], [-3.72, 6.46, 7.95], [-3.73, 8.61, 9.24], [-1.87, 7.54, 11.94], [-3.73, 6.46, 13.24], [-3.73, 8.61, 14.54], [-1.91, 7.45, 17.14], [-3.72, 6.34, 18.51], [-3.67, 8.48, 19.71], [-11.57, 2.74, 33.67], [-4.26, 2.84, 33.48], [-10.74, 0.81, 33.52], [-2.0, 7.21, 33.23], [-2.72, 4.72, 32.74], [-0.72, 3.6, 32.79], [-0.53, -0.18, 32.37], [-2.25, 2.17, 32.1], [-11.19, -0.87, 32.14], [-11.64, 1.56, 31.52], [-2.1, 6.27, 31.28], [-4.23, 3.38, 31.12], [-1.54, 4.22, 30.64], [-10.12, 2.84, 30.61], [-9.68, 0.51, 30.25], [-12.27, 3.45, 29.98], [-10.44, -1.99, 29.79], [-12.06, 0.13, 29.47], [-3.09, 3.47, 29.23], [-1.18, 2.26, 29.02], [-10.57, 2.08, 28.52], [-1.67, 8.43, 28.39], [-1.46, 4.66, 28.16], [-10.04, -0.63, 27.85], [-3.36, 1.87, 27.61], [-10.76, -3.22, 27.38], [-1.16, 1.45, 26.96], [-11.99, 0.61, 26.91], [-2.53, 9.05, 26.42], [-2.34, 5.48, 26.35], [-1.89, 3.27, 25.95], [-11.3, -1.42, 25.69], [-11.39, 2.82, 25.49], [-4.27, 2.89, 25.23], [-10.88, 0.73, 24.97], [-2.08, 7.11, 24.8], [-2.79, 4.81, 24.21], [-0.74, 3.64, 23.96], [-0.54, -0.14, 23.92], [-2.33, 2.21, 23.63], [-11.13, -0.81, 23.31], [-11.68, 1.63, 23.12], [-2.03, 6.48, 22.64], [-4.32, 3.36, 22.69], [-1.74, 4.42, 22.02], [-10.03, 2.84, 22.21], [-9.6, 0.52, 21.82], [-12.04, 3.42, 21.46], [-7.22, 1.66, 33.67], [-11.1, -4.7, 33.48], [-6.39, -0.27, 33.52], [-8.84, -0.33, 33.23], [-9.56, -2.82, 32.74], [-7.56, -3.94, 32.79], [-9.24, 1.98, 32.37], [-10.96, 4.33, 32.1], [-6.84, -1.94, 32.14], [-7.29, 0.48, 31.52], [-8.94, -1.27, 31.28], [-11.07, -4.16, 31.12], [-8.38, -3.32, 30.64], [-5.77, 1.77, 30.61], [-5.32, -0.57, 30.25], [-7.92, 2.37, 29.98], [-6.08, -3.07, 29.79], [-7.71, -0.95, 29.47], [-9.93, -4.07, 29.23], [-9.89, 4.41, 29.02], [-6.22, 1.01, 28.52], [-8.51, 0.89, 28.39], [-8.3, -2.88, 28.16], [-5.69, -1.71, 27.85], [-10.2, -5.66, 27.61], [-8.28, 5.39, 27.38], [-9.86, 3.61, 26.96], [-7.64, -0.47, 26.91], [-9.38, 1.5, 26.42], [-9.2, -2.08, 26.35], [-8.76, -4.29, 25.93], [-6.97, -2.5, 25.71], [-7.03, 1.72, 25.5], [-11.14, -4.63, 25.16], [-6.52, -0.38, 25.0], [-8.98, -0.5, 24.82], [-9.69, -2.8, 24.15], [-7.6, -3.96, 24.05], [-9.2, 1.9, 23.96], [-11.04, 4.28, 23.58], [-6.75, -2.0, 23.29], [-7.35, 0.41, 23.19], [-8.84, -1.27, 22.71], [-11.2, -4.24, 22.44], [-8.54, -3.37, 22.05], [-5.82, 1.77, 22.24], [-5.33, -0.47, 21.94], [-7.89, 2.32, 21.78], [-2.87, 0.58, 33.67], [-8.61, 3.91, 33.48], [-3.9, 8.35, 33.52], [-4.49, -1.4, 33.23], [-7.07, 5.8, 32.74], [-5.07, 4.68, 32.79], [-4.88, 0.9, 32.37], [-6.6, 3.25, 32.1], [-4.35, 6.67, 32.14], [-2.94, -0.6, 31.52], [-4.59, -2.35, 31.28], [-8.58, 4.45, 31.12], [-5.9, 5.29, 30.64], [-1.42, 0.69, 30.61], [-2.84, 8.05, 30.25], [-3.57, 1.3, 29.98], [-3.6, 5.55, 29.79], [-5.23, 7.67, 29.47], [-7.44, 4.55, 29.23], [-5.53, 3.34, 29.02], [-1.87, -0.07, 28.52], [-4.16, -0.19, 28.39], [-5.81, 5.74, 28.16], [-3.2, 6.91, 27.85], [-7.71, 2.95, 27.61], [-3.93, 4.31, 27.38], [-5.51, 2.53, 26.96], [-3.29, -1.54, 26.91], [-5.02, 0.42, 26.43], [-6.7, 6.55, 26.36], [-6.25, 4.34, 25.97], [-4.45, 6.14, 25.72], [-2.68, 0.67, 25.5], [-8.66, 3.94, 25.17], [-4.02, 8.28, 24.98], [-4.63, -1.55, 24.81], [-7.18, 5.83, 24.21], [-5.08, 4.73, 24.09], [-4.89, 0.89, 24.0], [-6.69, 3.27, 23.66], [-4.23, 6.72, 23.31], [-3.06, -0.58, 23.19], [-4.49, -2.32, 22.67], [-8.62, 4.56, 22.42], [-6.01, 5.28, 22.12], [-1.58, 0.73, 22.19], [-2.86, 8.34, 21.82], [-3.64, 1.32, 21.72]], "relaxed_positions_A": [[-7.46, -2.15, 6.65], [-9.32, -3.23, 7.95], [-9.32, -1.08, 9.24], [-7.46, -2.15, 11.94], [-9.33, -3.23, 13.24], [-9.33, -1.08, 14.54], [-7.49, -2.2, 17.27], [-9.31, -3.22, 18.64], [-9.38, -0.84, 19.83], [-9.32, 1.08, 6.65], [-11.19, -0.0, 7.95], [-11.19, 2.15, 9.24], [-9.33, 1.08, 11.94], [-11.19, 0.0, 13.24], [-11.19, 2.15, 14.54], [-9.42, 1.1, 17.09], [-11.25, -0.03, 18.42], [-11.26, 2.19, 19.67], [-5.59, 7.54, 6.65], [-7.46, 6.46, 7.95], [-5.59, -1.08, 9.24], [-3.73, -2.15, 11.94], [-7.46, 6.46, 13.24], [-5.6, -1.08, 14.54], [-5.62, 7.44, 17.19], [-5.6, -3.22, 18.59], [-5.64, -0.99, 19.75], [-5.59, 1.08, 6.65], [-7.46, -0.0, 7.95], [-7.46, 2.15, 9.24], [-5.6, 1.08, 11.94], [-7.46, 0.0, 13.24], [-7.46, 2.15, 14.54], [-5.62, 1.07, 17.07], [-7.52, 0.04, 18.39], [-7.55, 2.2, 19.6], [-7.46, 4.31, 6.65], [-9.32, 3.23, 7.95], [-9.32, 5.38, 9.24], [-7.46, 4.31, 11.94], [-9.33, 3.23, 13.24], [-9.33, 5.38, 14.54], [-7.5, 4.39, 17.2], [-9.39, 3.29, 18.41], [-9.28, 5.42, 20.08], [-1.86, 1.08, 6.65], [-3.72, -0.0, 7.95], [-3.73, 2.15, 9.24], [-1.87, 1.08, 11.94], [-3.73, 0.0, 13.24], [-3.73, 2.15, 14.54], [-1.87, 1.04, 17.09], [-3.76, -0.04, 18.38], [-3.71, 2.1, 19.64], [-3.72, 4.31, 6.65], [-5.59, 3.23, 7.95], [-5.59, 5.38, 9.24], [-3.73, 4.31, 11.94], [-5.6, 3.23, 13.24], [-5.6, 5.38, 14.54], [-3.72, 4.25, 17.12], [-5.62, 3.22, 18.42], [-5.62, 5.31, 19.86], [-11.19, 4.31, 6.65], [-13.05, 3.23, 7.95], [-11.19, -4.31, 9.24], [-9.33, -5.38, 11.94], [0.0, 0.0, 13.24], [-11.19, -4.31, 14.54], [-9.37, -5.27, 17.21], [-1.91, 9.66, 18.38], [-11.11, -4.34, 19.97], [-11.19, -2.15, 6.65], [-1.86, 3.23, 7.95], [-1.86, 5.38, 9.24], [-11.19, -2.15, 11.94], [-1.87, 3.23, 13.24], [-1.87, 5.38, 14.54], [-11.12, -2.22, 17.22], [-1.83, 3.17, 18.42], [-1.86, 5.21, 19.81], [-1.86, 7.54, 6.65], [-3.72, 6.46, 7.95], [-3.73, 8.61, 9.24], [-1.87, 7.54, 11.94], [-3.73, 6.46, 13.24], [-3.73, 8.61, 14.54], [-1.94, 7.46, 17.11], [-3.74, 6.36, 18.47], [-3.7, 8.49, 19.7], [-11.55, 2.74, 33.7], [-4.24, 2.84, 33.51], [-10.72, 0.82, 33.54], [-1.99, 7.22, 33.26], [-2.7, 4.73, 32.77], [-0.7, 3.61, 32.82], [-0.51, -0.17, 32.4], [-2.23, 2.18, 32.13], [-11.17, -0.86, 32.16], [-11.62, 1.56, 31.55], [-2.09, 6.28, 31.31], [-4.21, 3.38, 31.15], [-1.53, 4.22, 30.67], [-10.11, 2.85, 30.64], [-9.66, 0.51, 30.28], [-12.25, 3.46, 30.0], [-10.42, -1.99, 29.82], [-12.05, 0.14, 29.5], [-3.07, 3.48, 29.26], [-1.16, 2.27, 29.05], [-10.55, 2.09, 28.55], [-1.65, 8.43, 28.41], [-1.44, 4.67, 28.19], [-10.03, -0.62, 27.88], [-3.34, 1.88, 27.64], [-10.75, -3.22, 27.41], [-1.14, 1.46, 26.99], [-11.97, 0.62, 26.94], [-2.5, 9.06, 26.44], [-2.32, 5.48, 26.38], [-1.89, 3.27, 25.95], [-11.3, -1.42, 25.72], [-11.37, 2.83, 25.51], [-4.26, 2.9, 25.24], [-10.85, 0.73, 25.01], [-2.07, 7.12, 24.84], [-2.78, 4.83, 24.21], [-0.73, 3.64, 23.99], [-0.51, -0.14, 23.94], [-2.33, 2.24, 23.63], [-11.1, -0.8, 23.33], [-11.66, 1.63, 23.17], [-2.01, 6.49, 22.66], [-4.31, 3.38, 22.67], [-1.73, 4.42, 22.06], [-10.01, 2.84, 22.25], [-9.56, 0.53, 21.83], [-12.0, 3.44, 21.52], [-7.2, 1.67, 33.7], [-11.08, -4.7, 33.51], [-6.37, -0.26, 33.54], [-8.83, -0.32, 33.26], [-9.54, -2.81, 32.77], [-7.54, -3.93, 32.82], [-9.22, 1.98, 32.4], [-10.94, 4.33, 32.13], [-6.82, -1.94, 32.16], [-7.27, 0.49, 31.55], [-8.93, -1.26, 31.31], [-11.05, -4.16, 31.15], [-8.37, -3.31, 30.67], [-5.75, 1.77, 30.64], [-5.31, -0.56, 30.28], [-7.9, 2.38, 30.0], [-6.07, -3.06, 29.82], [-7.69, -0.94, 29.5], [-9.91, -4.06, 29.26], [-9.87, 4.42, 29.05], [-6.2, 1.01, 28.55], [-8.49, 0.89, 28.41], [-8.28, -2.87, 28.19], [-5.67, -1.7, 27.88], [-10.18, -5.66, 27.64], [-8.26, 5.4, 27.41], [-9.85, 3.61, 26.99], [-7.62, -0.46, 26.94], [-9.35, 1.51, 26.44], [-9.18, -2.08, 26.38], [-8.75, -4.29, 25.94], [-6.95, -2.5, 25.73], [-7.01, 1.74, 25.51], [-11.13, -4.63, 25.18], [-6.5, -0.37, 25.03], [-8.96, -0.51, 24.85], [-9.69, -2.79, 24.16], [-7.58, -3.97, 24.07], [-9.18, 1.89, 23.99], [-11.04, 4.31, 23.59], [-6.72, -1.98, 23.33], [-7.34, 0.4, 23.19], [-8.83, -1.28, 22.72], [-11.19, -4.23, 22.43], [-8.5, -3.37, 22.08], [-5.8, 1.8, 22.29], [-5.3, -0.45, 21.92], [-7.86, 2.3, 21.77], [-2.85, 0.59, 33.7], [-8.6, 3.92, 33.51], [-3.88, 8.35, 33.54], [-4.47, -1.4, 33.26], [-7.05, 5.8, 32.77], [-5.05, 4.68, 32.82], [-4.87, 0.91, 32.4], [-6.59, 3.26, 32.13], [-4.34, 6.68, 32.16], [-2.92, -0.59, 31.55], [-4.57, -2.34, 31.31], [-8.56, 4.46, 31.15], [-5.88, 5.3, 30.67], [-1.4, 0.7, 30.64], [-2.82, 8.05, 30.28], [-3.55, 1.3, 30.0], [-3.58, 5.55, 29.82], [-5.21, 7.68, 29.5], [-7.42, 4.55, 29.26], [-5.52, 3.34, 29.05], [-1.85, -0.06, 28.55], [-4.14, -0.18, 28.41], [-5.8, 5.74, 28.19], [-3.19, 6.92, 27.88], [-7.7, 2.96, 27.64], [-3.91, 4.32, 27.41], [-5.49, 2.54, 26.99], [-3.27, -1.54, 26.94], [-4.99, 0.43, 26.45], [-6.68, 6.55, 26.39], [-6.25, 4.35, 25.97], [-4.43, 6.14, 25.73], [-2.66, 0.69, 25.5], [-8.64, 3.94, 25.19], [-4.0, 8.29, 25.0], [-4.61, -1.56, 24.84], [-7.18, 5.84, 24.21], [-5.06, 4.72, 24.11], [-4.87, 0.88, 24.01], [-6.7, 3.3, 23.66], [-4.21, 6.74, 23.33], [-3.05, -0.58, 23.2], [-4.49, -2.31, 22.68], [-8.62, 4.54, 22.44], [-6.0, 5.31, 22.13], [-1.56, 0.73, 22.23], [-2.82, 8.34, 21.82], [-3.62, 1.31, 21.72]], "largest_force_eV_per_A": 0.019}, "notes_on_the_results": {"warnings": ["PtSe₂ has few states at its Fermi level, which its faces, strain or doping can therefore move, and it's calculated without spin–orbit coupling. On this k-mesh its slab shows a gap of 0.35 eV, within which that level is unsure, and the standard errors allow half of it.", "The calculated cell of PtSe₂ differs in shape from its measured one by over 5%, so the fit and the strains may not be the real crystal's."]}, "run_times": ["structure search with the learned potential PET-MAD and D3 (234 atoms): 555 s on 16 vCPUs (AMD EPYC).", "r²SCAN+rVV10 relaxation of a slab in our DFT code, 7 runs (90 to 234 atoms): 174 to 2,031 s each on 16 vCPUs (Intel Xeon).", "r²SCAN+rVV10 single point of a slab in our DFT code, 6 runs (144 to 234 atoms): 361 to 1,343 s each on 60 vCPUs (AMD EPYC, Intel Xeon).", "r²SCAN+rVV10 single point of a slab in our DFT code (90 atoms): 671 s on 16 vCPUs (Intel Xeon)."]}